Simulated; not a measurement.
{"formula": "YCuSnTe3", "space_group": "P2_1/m", "property": "effective masses", "method": {"name": "r²SCAN+rVV10 without spin–orbit coupling or phonons, as the bare bands' conductivity masses, averaged over each edge's carriers at 300 K", "program": "The DFT code and BoltzTraP2 26.3.1", "known_error": "In our tests against HSE06 with spin–orbit coupling, r²SCAN's mean masses were 8% off for the electrons of 12 semiconductors and 13% off for the holes of nine, which were mostly too light."}, "notes": ["A carrier's mass is the harmonic mean over directions.", "The distance to the next band is the least at one k-point, among the states within 0.1 eV of the edge.", "Spin–orbit coupling on its heavy atoms can change the masses markedly.", "Coordinates of k are in the reciprocal axes of the conventional cell.", "The remaining notes are on the crystal's structure and ground state.", "r²SCAN+rVV10 puts Cu's and Ag's filled d levels too high, so such a compound's gap is typically 0.6 to 1.1 eV too narrow, and can close."], "structure": {"cell": {"a": 8.991, "b": 4.229, "c": 9.496, "beta": 104.17}, "sites": [["Y", "2e", 0.1744, 0.25, 0.169], ["Cu", "2e", 0.5739, 0.25, 0.5733], ["Sn", "2e", 0.684, 0.25, 0.2384], ["Te", "2e", 0.0722, 0.25, 0.8327], ["Te", "2e", 0.2722, 0.25, 0.4954], ["Te", "2e", 0.5921, 0.25, 0.8628]], "relaxed_in": "r²SCAN+rVV10", "starting_structure": "a calculated one from the Alexandria database"}, "values": {"electron_mass_mₑ": 0.28, "electron_masses_by_direction_mₑ": {"at 2° from c": 0.12, "along b": 0.52, "at 2° from the normal to the bc plane": 1.9}, "electron_density_of_states_mass_mₑ": 0.81, "effective_density_of_conduction_states_at_300_K_per_cm3": 1.8e+19, "conduction_bottom_at": "zone-boundary point k = (0, 0.5, 0)", "distance_to_the_next_conduction_band_eV": 0.0, "hole_mass_mₑ": 0.93, "hole_masses_by_direction_mₑ": {"along b": 0.42, "at 5° from [101]": 2.1, "at 2° from [10−1]": 2.7}, "hole_density_of_states_mass_mₑ": 2.7, "effective_density_of_valence_states_at_300_K_per_cm3": 1.1e+20, "valence_top_at": "near k = (0.36, 0.06, −0.48)", "distance_to_the_next_valence_band_eV": 0.03}, "ground_state": {"method": "r²SCAN+rVV10", "program": "dft", "energy_above_hull_meV_per_atom": 63, "magnetic_order": "none"}, "notes_on_the_results": {"notes": ["Two bands meet at the conduction bottom, to within 5 meV."]}, "run_times": {"this_property": ["r²SCAN+rVV10 single point with band energies, 6 runs (12 atoms, 72 k-points): from 15 s (bands at 48 k-points) to 37 s (bands at 320 k-points) on 16 vCPUs (Intel Xeon), summing to 2.8 min.", "r²SCAN+rVV10 single point with band energies (12 atoms, 72 k-points, bands at 1 k-point): 18 s on 4 vCPUs (Intel Xeon).", "BoltzTraP2, band interpolation and Boltzmann transport (12 atoms, 6 bands, 801 irreducible k-points): 23 s on 4 vCPUs (AMD EPYC).", "Together these used 48 vCPU-minutes."]}}